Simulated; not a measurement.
{"film": "MoSi2", "face": "tetragonal MoSi₂(112)", "precursor": "MoBr4", "co_reactants": ["SiH4"], "about": "A calculated cycle of thermal atomic layer deposition (ALD), in growth on one face of the film itself, so it says nothing of nucleation on another material. Its values are calculated, and use a measurement only where they say so. The precursor and the process may never have been tried, and volatility wasn't calculated. * marks an adsorbed species, (g) a gas and (s) a solid. Formulas show which atoms are joined, and no multiple bonds.", "caveat": "In rev-vdW-DF2's tests of this slab with Cl, CO and an adatom, a finer k-mesh than the energies' moved an energy of adsorption by up to 0.02 eV (1.8%), a wider cell (where the site was the same) by 0.03 eV (2.3%), and more held layers by 0.09 eV (7.4%), where the percentages are of those energies' mean size. Its outer atoms shift off their symmetric places, in patterns that lie within 0.02 eV a cell of one another. The film is taken to be this form of the crystal, though it may grow in another, or be amorphous.", "series": ["Thermal ALD on tetragonal MoSi₂(112) with SiH4, in which the metal's precursor changes", "Thermal ALD on tetragonal MoSi₂(112) from MoBr4, in which the co-reactant changes", "Thermal ALD from MoBr4 and SiH4, in which the film or its face changes"], "conditions": "MoBr4 at 10 Pa for 2 s, then SiH4 at 100 Pa for 10 s, each followed by 5 s in vacuum.", "method": {"slab": "The slab was cut from the crystal at rev-vdW-DF2's lattice (a = 3.215, c = 7.867 Å), and is 8.3 Å thick, with its lowest 57% of atoms held and Si outermost. In rev-vdW-DF2 it had the lowest surface energy of 19 endings of 9 low-index faces that aren't polar, each in its smallest cell, at chemical potentials midway between those of the film's equilibria with its two neighbouring solids.", "dft": "Plane-wave PAW DFT in our DFT code. Each adsorbed fragment and each step was calculated alone on a slab about 11 to 14 Å wide. Learned potentials proposed poses and paths, and rev-vdW-DF2 gave the structures and the adsorbates' harmonic vibrations. r²SCAN+rVV10, optB88-vdW and RPBE are single points on those. optB88-vdW is close kin to rev-vdW-DF2, so their agreement shows little. RPBE has no dispersion, and can leave a molecule unbound on those structures, which acts as a false barrier to its landing, so its kinetics means little for bulky precursors.", "network": "The steps were listed by rule: the loss of each ligand, the scissions of small fragments, chosen transfers of H and of ligands, and the ways to volatile products. A step outside that list may be faster. A metal complex or silane that any of our cycles doses is taken only in the pose in which it lands, even where a step makes it on the face. Some have a form that is lower by 0.2 to about 2 eV, so such a step can be far too slow.", "rates": "Harmonic transition-state theory, on the adsorbates' own modes less a saddle's lowest, with those under 50 cm⁻¹ raised to that, and ideal gases with their full entropy. There's no tunnelling, and equivalent paths count once. Diffusion and a molecule's landing in its adsorbed state are assumed to have no barrier. An atom joins or leaves a solid, with no barrier, as a bare adatom. On a flat face a lone one usually lies well above the solid, so the last ligand may leave more easily at a real step or island. A metal atom can also do so with one of the face's O, as at a kink, and in a further run with one halogen. Either can give etching, which may or may not be real. Where DFT's layers of a compound film's own elements, or of Al or Zn, gather into islands, atoms also pass straight between those and the solids, which can speed etching as well as growth, though a step's values are a lone adatom's. Other atoms first have to leave theirs.", "simulation": "Our own mean-field rate equations, with 15 sites a nm² and nothing fitted to measurements, ran from the clean face for up to 100 cycles. Residues can go on building up for thousands, so even a growth that isn't marked as still changing may later fall, or stop. By-products never return, one with a metal, Si or B but no C or H leaves no faster than its vapour pressure in that functional allows (where it isn't also a reactant, and the calculated solids and 100 Pa of O2 can make it up; RPBE's is often many powers of ten above the others', and can give false etching), and the face keeps its structure. In a cycle, residues stay on top and block the face, and a solid that their chemical potentials favour is only noted. The precursor was also run by itself, on the steps that all its cycles on this face share, and once more with its metal's carbides, nitrides, oxides and phosphides free to grow and one atomic layer of the film within reach. Any carbon of its own can also become graphite, with no barrier, in a third such run, and in no other. In those three its own O, and its N except on a nitride, are crowded as its other fragments are. No other solid has a surface of its own, so the model can miss the growth of an oxide that ends a real window. The cycles ended sooner only where they repeated exactly, or were very slow to integrate. Any others are marked as still changing if their deposit varied by over 5% plus 0.005 atoms a nm² in the last 30, unless they swing. A swing's mean can depend on the time steps. The metal and each calculated compound of the film's two elements can grow, with no barrier to nucleation or to mixing, though a bare metal atom reaches a compound only through its pure solid, and one atomic layer of the earlier film can react in each cycle, or in the whole of a reactant's run by itself. Many windows rest on that depth. Si or B that nothing takes up stays adsorbed, so its dose limits itself by assumption. Bare foreign adatoms that are under 1e-20 a site name no solid, unless the face also holds islands of them, or bare carbon chains.", "crowding": "A fragment's binding weakens as in DFT's layers of it, or of one with the same two or more atoms other than H, and steeply beyond the densest, which a small cell can make too sharp for a large ligand. Any other, and NH3, is raised by the layer's spreading pressure times its van der Waals footprint, and if it's volatile by at most its binding. Any attraction in DFT's layers is left out, unless single atoms gather into islands. A gas with a calculated vapour pressure counts as volatile above 1e-4 Pa, a sharp switch that can itself start or stop the growth. Only this cycle's own layers lend their curves, so another cycle on this face may crowd the same fragment differently. A molecule that may lie on top of the layer takes almost no room, so one that evaporates slowly can pile up past a layer. A metal complex's saddle is raised as its reactants are, and any other by the mean of its two sides. There are no hydrogen bonds between unlike species, so NH3 and H2O are hindered too much. In 5678 of our rev-vdW-DF2 calculations of a fragment or a saddle in a layer of another, made after this rule was chosen, the mean rise was 0.52 eV, and 0.80 eV by this rule, whose mean error was 0.50 eV (77% of the rises' mean size). 40% of those layers were of O, CO, Cl or F, and 75% on pure metals. A full layer can jam, since a step's products need their whole size in it, which can give a false lack of growth. Growth can be very sensitive to those sizes: making one residue 7% smaller cut one cycle's a hundredfold, and giving fragments that differ only in H their own sizes, in place of one, moved some onsets by over 200 K, in several functionals alike. The model also assumes that H crowds only H, that bare metal atoms crowd only each other, that a co-reactant's own O, N, halogen, Si, B, Al or Zn species crowd only each other (but for O beside a halide or oxide precursor), and that all the rest crowd each other. In DFT's layers those groups do crowd each other. The assumption stands in for a real layer's defects and for reactions on top of it, so the groups' amounts can add up to more than a real face holds. One further run has a single group."}, "checks_against_measurements": ["This model missed our pass mark against published processes (70% of each outcome right, and temperatures within 50 K, better than guessing their median and 75% in order). So did an earlier version, whose cases guided its changes. It ran at its own doses, on flat faces, and is fitted to no case, but wasn't built blind to any. Growth counted, self-limited or not, at any temperature that the paper tried, unless one foreign solid stayed favoured. The figures are rev-vdW-DF2's. Its new cases are too few for a pass. Of 6 processes that grew the metal, it grew it in 3, but all of those are just old cases with one more dose. In 6 that grew an oxide or a nitride, it grew no metal, but nothing else either. For 7 precursors, its temperatures of decomposition were a mean 219 K from the published ones (42% of the absolute temperature; +162 K with its sign), or 120 K (23%; +40 K) if their carbon can become graphite, against 85 K for guessing their median. Many of the published ones are only upper bounds, and one is disputed. On the old cases, which are no test of the changes, it grew the metal in 19 of the 24 that did (RPBE in 4, and rev-vdW-DF2 in 2 if every adsorbate crowds every other), and wrongly in 3 of the 11 that didn't. It was off by 78 K (16%; +58 K) in 18 lowest reported temperatures of growth, against 47 K for guessing, and by 267 K (50%; +255 K) in 8 of decomposition, or 126 K (24%; +37 K) with graphite, against 86 K. Temperatures outside 50 to 650 °C count as those ends, and without graphite 9 of the 15 precursors didn't decompose below 650 °C. Most of the processes that grew the metal burn the ligands of Ru, Rh or Ir, and none confirms the model's growth from a chloride, or of a silicide or an aluminide.", "Against the tabulated enthalpies of 26 whole reactions of 12 precursors (halides, carbonyls and RuO₄), for each molecule of precursor, the mean absolute error was 1.57 eV (47% of the mean size) in rev-vdW-DF2, 1.59 (47%) in r²SCAN+rVV10, 1.94 (57%) in optB88-vdW and 1.76 (52%) in RPBE. Every one was too far uphill in every method, so the methods' spread doesn't show this error. VASP repeated three of them in all but RPBE, and was a further 0.05 to 0.36 eV uphill (2% to 13% of the error). In rev-vdW-DF2, 93 differences between them of over 0.3 eV (5.1 on average) were 15% off, and 95% had the right sign. So rev-vdW-DF2 missed our pass mark (0.5 eV and 15%). For 3 that burn two precursors' ligands, the mean absolute error was 5.53 eV (8.9% of the mean size) in rev-vdW-DF2, 4.46 (7.1%) in r²SCAN+rVV10, 5.67 (9.1%) in optB88-vdW and 4.88 (7.8%) in RPBE. So rev-vdW-DF2 missed our pass mark (the same).", "Against 15 barriers of small molecules on Ru, Rh, Ir and NiAl, derived from measurements (three are those of functionals that match molecular beams, one of them RPBE), the mean absolute error was 0.41 eV (46% of the mean size) in rev-vdW-DF2, 0.50 (55%) in r²SCAN+rVV10, 0.35 (39%) in optB88-vdW and 0.16 (18%) in RPBE. On average rev-vdW-DF2 put the 7 from the gas 0.56 eV (77%) too low, the 5 splittings on the surface 0.29 eV (31%) too low and the 3 recombinations 0.28 eV (22%) too high. In rev-vdW-DF2, 29 differences between them of over 0.2 eV (0.87 on average) were 58% off, and 86% had the right sign. So rev-vdW-DF2 missed our pass mark (0.2 eV and 25%, with differences under 50% off and 85% right in sign). RPBE met it. Trends between faces are barely tested. No measured case had a halogen, a precursor or a large ligand, or was on Mo or a silicide.", "Against 9 binding energies of H, O and small molecules on Ru, Rh and Ir, derived from measurements, the mean absolute error was 0.33 eV (29% of the mean size) in rev-vdW-DF2, 0.49 (43%) in r²SCAN+rVV10, 0.33 (29%) in optB88-vdW and 0.29 (25%) in RPBE. In rev-vdW-DF2, all of them were too strong. RPBE's error is mostly that of NH₃ and two alkanes, which it binds too weakly or not at all. In rev-vdW-DF2, 7 differences between them of over 0.2 eV (0.61 on average) were 25% off, and 100% had the right sign. So rev-vdW-DF2 missed our pass mark (0.2 eV and 25%, with differences under 50% off and 85% right in sign). Trends between faces are barely tested. No measured case had a halogen, a precursor or a large ligand, or was on Mo or a compound."], "this_network": {"fragments": 25, "steps": {"with a saddle": 31, "with an estimated top": 3}, "layers": 6}, "how_steps_are_given": "Each functional's list is the reaction energy and the barrier (electronic, in eV), and log10 of the rate constant per second at 200, 300 and 400 °C. All are for the bare face, and count from reactants that lie apart, so crowding changes them. A rate is the constant times each reactant's coverage, and a landing's is for one site at its dose's pressure. The bonds and the prefactor are rev-vdW-DF2's, and the prefactor goes with the electronic barrier at 300 °C. The lists of fastest steps rank only scissions, chosen transfers and desorption, and not additions or most other reverse steps, which may be faster.", "cycle": {"simulation": "rev-vdW-DF2's at 350 °C", "outcome": "self-limited growth; a dose converts or removes nearly all of the main solid within reach, so the amounts may depend on that assumed depth", "its last cycle's balance for each Mo atom, to two figures, without traces but with side reactions, which an endless supply of gas can make huge": "MoBr4(g) + 3.3 SiH4(g) → MoSi2(s) + 0.3 SiBr4(g) + SiBr2(g) + 6.2 H2(g) + 0.77 HBr(g)", "route": "One closed route along that cycle's net flows, for one unit of MoSi2. Others run beside it, so its net reaction needn't be the balance.", "net": {"reaction": "MoBr4(g) + 4 SiH4(g) → MoSi2(s) + 2 SiBr2(g) + 8 H2(g)", "electronic energy, and free energy at 200, 300 and 400 °C with each gas at 1 bar, in eV": {"rev-vdW-DF2": [-1.43, -4.36, -4.91, -5.47], "r²SCAN+rVV10": [-0.5, -3.43, -3.98, -4.54], "optB88-vdW": [-0.75, -3.68, -4.23, -4.79], "RPBE": [-0.62, -3.55, -4.1, -4.66]}, "agreement": "The functionals agree on the sign at 300 °C, where they differ by up to 0.93 eV, or 22% of its mean size.", "by_other_methods": {"about": "Enthalpy at 298 K, partly from measurement. The gases and the solid's free atoms are in each method, in Gaussians, with rev-vdW-DF2's vibrations. The atoms condense by their elements' measured enthalpies of sublimation (CRC Handbook, 2000), and a compound forms from its elements in rev-vdW-DF2. It has no spin–orbit coupling, whose lowering of a heavy atom would put deposition further downhill. No rate or simulation uses it. Against the tabulated enthalpies of 12 reductions of gaseous halides and oxides by H₂, the mean absolute error was 0.46 eV (20% of the mean size) in ωB97M-V, 0.55 (23%) in ωB97M(2) and 0.35 (15%) in CCSD(T). So ωB97M-V missed our pass mark (0.5 eV and 15%). On the 26 reactions by which the slabs' methods were checked, the mean absolute error was 0.72 eV (21% of the mean size) in ωB97M-V, 0.85 (25%) in ωB97M(2) and 0.32 (9.4%) in CCSD(T). On the 3 that burn ligands, the mean absolute error was 1.68 eV (2.7% of the mean size) in ωB97M-V, 1.68 (2.7%) in ωB97M(2) and 0.32 (2.1%) in CCSD(T) (on the 1 that gave a value). No scored case had Rh or Ir.", "enthalpy_at_25_°C_eV": {"CCSD(T)": -2.2, "ωB97M-V": -2.22, "ωB97M(2)": -1.73}}}, "doses": [{"dose": "MoBr4", "sum": "MoBr4(g) + 7/3 Si* → 1/3 Mo3Si(s) + 2 SiBr2(g)", "steps": [{"step": "MoBr4(g) → MoBr4*", "rev-vdW-DF2": [-2.99, 0.0, 3.6, 3.6, 3.5], "r²SCAN+rVV10": [-3.01, 0.0, 3.6, 3.6, 3.5], "optB88-vdW": [-2.96, 0.0, 3.6, 3.6, 3.5], "RPBE": [-1.37, 0.0, 3.6, 3.6, 3.5]}, {"step": "MoBr4* → MoBr3* + Br*, with no saddle by assumption", "note": "Many starts of MoBr4* fell apart as they relaxed on the learned potential PET-MAD, so the simulation lets it split and rejoin with no saddle, beside any path that has one. DFT didn't test that.", "reaction_energy_eV": {"rev-vdW-DF2": -2.04, "r²SCAN+rVV10": -2.07, "optB88-vdW": -1.9, "RPBE": -2.21}}, {"step": "MoBr3* → MoBr2* + Br*", "rev-vdW-DF2": [-0.36, 0.08, 11.5, 11.6, 11.7], "r²SCAN+rVV10": [-0.48, 0.08, 11.5, 11.6, 11.7], "optB88-vdW": [0.07, 11.5, 11.6, 11.7], "RPBE": [-0.57, 0.06, 11.6, 11.8, 11.8], "bonds_at_the_saddle": "Mo–Br 2.92 Å", "log10_prefactor": 12.3}, {"step": "MoBr2* → MoBr* + Br*", "rev-vdW-DF2": [-0.04, 0.53, 7.0, 8.0, 8.7], "r²SCAN+rVV10": [0.02, 0.64, 5.8, 7.0, 7.8], "optB88-vdW": [-0.09, 0.51, 7.2, 8.2, 8.8], "RPBE": [-0.21, 0.52, 7.1, 8.0, 8.7], "bonds_at_the_saddle": "Mo–Br 3.16 Å", "log10_prefactor": 12.6}, {"step": "MoBr* → Mo* + Br*", "rev-vdW-DF2": [0.69, 0.91, 2.7, 4.4, 5.6], "r²SCAN+rVV10": [0.7, 1.0, 1.8, 3.6, 4.9], "optB88-vdW": [0.69, 0.92, 2.7, 4.4, 5.6], "RPBE": [0.68, 0.97, 2.1, 3.9, 5.2], "bonds_at_the_saddle": "Mo–Br 3.28 Å", "log10_prefactor": 12.4}, {"step": "Mo* → Mo(s)", "reaction_energy_eV": {"rev-vdW-DF2": -0.7, "r²SCAN+rVV10": -0.64, "optB88-vdW": -0.71, "RPBE": -0.48}}, {"step": "1/2 Mo(s) + Si* → 1/2 MoSi2(s)", "times": "2", "reaction_energy_eV": {"rev-vdW-DF2": -0.72, "r²SCAN+rVV10": -0.85, "optB88-vdW": -0.66, "RPBE": -0.72}}, {"step": "5/7 MoSi2(s) → 1/7 Mo5Si3(s) + Si*", "times": "7/5", "reaction_energy_eV": {"rev-vdW-DF2": 0.59, "r²SCAN+rVV10": 0.69, "optB88-vdW": 0.53, "RPBE": 0.58}}, {"step": "3/4 Mo5Si3(s) → 5/4 Mo3Si(s) + Si*", "times": "4/15", "reaction_energy_eV": {"rev-vdW-DF2": 0.75, "r²SCAN+rVV10": 0.87, "optB88-vdW": 0.73, "RPBE": 0.77}}, {"step": "Br* + Si* → SiBr*", "times": "2", "rev-vdW-DF2": [0.58, 0.79, 3.5, 5.0, 6.0], "r²SCAN+rVV10": [0.55, 0.84, 3.0, 4.6, 5.7], "optB88-vdW": [0.6, 0.75, 4.0, 5.4, 6.4], "RPBE": [0.61, 0.86, 2.8, 4.4, 5.5], "bonds_at_the_saddle": "Si–Br 2.42 Å", "log10_prefactor": 11.9}, {"step": "SiBr* + Br* → SiBr2*", "times": "2", "rev-vdW-DF2": [0.3, 0.46, 7.1, 8.0, 8.6], "r²SCAN+rVV10": [0.35, 0.57, 5.9, 7.0, 7.7], "optB88-vdW": [0.22, 0.4, 7.7, 8.4, 9.0], "RPBE": [0.43, 0.6, 5.5, 6.7, 7.5], "bonds_at_the_saddle": "Br–Si 2.45 Å", "log10_prefactor": 12.0}, {"step": "SiBr2* → SiBr2(g)", "times": "2", "rev-vdW-DF2": [2.22, 2.22, -5.4, -1.5, 1.2], "r²SCAN+rVV10": [2.57, 2.57, -9.2, -4.7, -1.5], "optB88-vdW": [2.19, 2.19, -5.2, -1.3, 1.4], "RPBE": [1.41, 1.41, 3.1, 5.5, 7.2], "log10_prefactor": 18.0}]}, {"dose": "SiH4", "sum": "1/3 Mo3Si(s) + 4 SiH4(g) → MoSi2(s) + 8 H2(g) + 7/3 Si*", "steps": [{"step": "SiH4(g) → SiH4*", "times": "4", "rev-vdW-DF2": [-0.23, 0.0, 5.2, 5.1, 5.1], "r²SCAN+rVV10": [-0.22, 0.0, 5.2, 5.1, 5.1], "optB88-vdW": [-0.28, 0.0, 5.2, 5.1, 5.1], "RPBE": [0.1, 0.1, 3.1, 3.6, 3.9]}, {"step": "SiH4* → SiH3* + H*", "times": "4", "rev-vdW-DF2": [-1.08, 0.46, 6.4, 7.2, 7.7], "r²SCAN+rVV10": [-1.25, 0.39, 7.2, 7.8, 8.3], "optB88-vdW": [-1.06, 0.55, 5.5, 6.4, 7.0], "RPBE": [-1.09, 0.6, 5.0, 6.0, 6.7], "bonds_at_the_saddle": "Si–H 1.83 Å", "log10_prefactor": 11.2}, {"step": "SiH3* → SiH2* + H*", "times": "4", "rev-vdW-DF2": [-0.35, 0.28, 8.9, 9.3, 9.6], "r²SCAN+rVV10": [-0.47, 0.24, 9.2, 9.6, 9.9], "optB88-vdW": [-0.28, 0.4, 7.5, 8.2, 8.7], "RPBE": [-0.2, 0.49, 6.6, 7.4, 8.0], "bonds_at_the_saddle": "Si–H 1.99 Å", "log10_prefactor": 11.7}, {"step": "SiH2* → SiH* + H*", "times": "4", "rev-vdW-DF2": [-0.22, 0.57, 6.9, 7.9, 8.6], "r²SCAN+rVV10": [-0.29, 0.65, 6.1, 7.3, 8.1], "optB88-vdW": [-0.13, 0.63, 6.4, 7.4, 8.2], "RPBE": [-0.25, 0.64, 6.2, 7.3, 8.1], "bonds_at_the_saddle": "Si–H 2.00 Å", "log10_prefactor": 13.0}, {"step": "SiH* → Si* + H*", "times": "4", "rev-vdW-DF2": [-0.4, 0.44, 8.8, 9.6, 10.1], "r²SCAN+rVV10": [-0.34, 0.53, 7.9, 8.8, 9.5], "optB88-vdW": [-0.42, 0.46, 8.6, 9.4, 10.0], "RPBE": [-0.44, 0.44, 8.8, 9.6, 10.1], "bonds_at_the_saddle": "Si–H 1.57 Å", "log10_prefactor": 13.4}, {"step": "1/5 Mo3Si(s) + Si* → 3/5 MoSi2(s)", "times": "5/3", "reaction_energy_eV": {"rev-vdW-DF2": -0.61, "r²SCAN+rVV10": -0.72, "optB88-vdW": -0.56, "RPBE": -0.61}}, {"step": "2 H* → H2*", "times": "8", "rev-vdW-DF2": [0.98, 1.68, -3.9, -0.9, 1.2], "r²SCAN+rVV10": [1.19, 1.86, -5.8, -2.5, -0.1], "optB88-vdW": [1.0, 1.76, -4.7, -1.6, 0.6], "RPBE": [0.97, 1.75, -4.6, -1.5, 0.7], "bonds_at_the_saddle": "H–H 0.95 Å", "log10_prefactor": 13.8}, {"step": "H2* → H2(g)", "times": "8", "rev-vdW-DF2": [0.06, 0.06, 11.5, 11.4, 11.4], "r²SCAN+rVV10": [0.06, 0.06, 11.5, 11.5, 11.4], "optB88-vdW": [0.08, 0.08, 11.3, 11.3, 11.2], "RPBE": [-0.02, 0.0, 12.3, 12.1, 12.0], "log10_prefactor": 12.0}]}]}, "competing_reactions": {"fastest_steps_of_each_reactant_and_ligand": {"MoBr4*": [{"step": "MoBr4* → MoBr3* + Br*", "rev-vdW-DF2": [-2.04, 0.05, 12.0, 12.1, 12.2], "r²SCAN+rVV10": [-2.07, 0.04, 12.2, 12.2, 12.3], "optB88-vdW": [-1.9, 0.04, 12.1, 12.2, 12.3], "RPBE": [-2.21, 0.0, 13.0, 12.9, 12.8], "bonds_at_the_saddle": "Mo–Br 3.20 Å", "log10_prefactor": 12.6}, {"step": "MoBr4* + SiH3* → MoBr3* + SiH3Br*", "note": "Its top isn't a converged saddle, but is held where a learned potential's was.", "rev-vdW-DF2": [-0.82, 7.2, 7.9, 8.3], "r²SCAN+rVV10": [-0.73, 0.32, 7.8, 8.4, 8.8], "optB88-vdW": [-0.69, 0.47, 6.2, 7.0, 7.6], "RPBE": [0.52, 5.7, 6.6, 7.2], "log10_prefactor": 11.2}, {"step": "MoBr4* + Si* → MoBr3* + SiBr*", "rev-vdW-DF2": [-1.46, 2.3, 4.1, 5.3], "r²SCAN+rVV10": [-1.52, 1.28, -1.2, 1.2, 2.8], "optB88-vdW": [-1.3, 0.88, 3.0, 4.7, 5.8], "RPBE": [-1.6, 1.01, 1.6, 3.5, 4.8], "bonds_at_the_saddle": "Mo–Br 3.08 Å, Br–Si 2.42 Å", "log10_prefactor": 12.4}, {"step": "MoBr4* → MoBr4(g)", "rev-vdW-DF2": [2.99, 2.99, -13.0, -7.7, -3.9], "r²SCAN+rVV10": [3.01, 3.01, -13.3, -7.9, -4.1], "optB88-vdW": [2.96, 2.96, -12.8, -7.5, -3.8], "RPBE": [1.37, 1.37, 4.2, 6.6, 8.2], "log10_prefactor": 18.6}], "SiH4*": [{"step": "SiH4* → SiH4(g)", "rev-vdW-DF2": [0.23, 0.23, 11.5, 11.7, 11.8], "r²SCAN+rVV10": [0.22, 0.22, 11.5, 11.8, 11.9], "optB88-vdW": [0.28, 0.28, 11.0, 11.3, 11.5], "RPBE": [-0.1, 0.0, 13.0, 13.1, 13.1], "log10_prefactor": 13.7}, {"step": "SiH4* → SiH3* + H*", "values": "as above"}, {"step": "SiH4* + Br* → SiH3* + HBr*", "rev-vdW-DF2": [0.71, 1.33, -2.0, 0.3, 1.9], "r²SCAN+rVV10": [0.73, 1.4, -2.8, -0.3, 1.4], "optB88-vdW": [0.76, 1.43, -3.0, -0.5, 1.2], "RPBE": [0.71, 1.53, -4.2, -1.5, 0.4], "bonds_at_the_saddle": "Si–H 1.78 Å, H–Br 1.82 Å", "log10_prefactor": 12.0}]}, "the_precursor_alone": {"about": "One dose and purge of the precursor on the clean face at 400 °C, in rev-vdW-DF2's simulation.", "gases_given_off_less_taken_up_per_nm2": {"MoBr4(g)": -9.0, "SiBr4(g)": 5.1, "SiBr2(g)": 4.1, "MoBr3(g)": 0.0091, "Br(g)": 0.008}, "left_on_each_nm2": {"MoBr2*": 2.0, "MoBr3*": 1.1, "MoBr*": 0.23, "Br*": 0.063}, "one_of_its_routes": "3/20 MoSi2(s) + MoBr4(g) → 1/20 Mo3Si(s) + MoBr3* + 1/4 SiBr4(g)", "steps": [{"step": "MoBr4(g) → MoBr4*", "values": "as above"}, {"step": "MoBr4* → MoBr3* + Br*, with no saddle by assumption", "values": "as above"}, {"step": "5/7 MoSi2(s) → 1/7 Mo5Si3(s) + Si*", "times": "0.21", "values": "as above"}, {"step": "3/4 Mo5Si3(s) → 5/4 Mo3Si(s) + Si*", "times": "0.04", "values": "as above"}, {"step": "Br* + Si* → SiBr*", "times": "1/4", "values": "as above"}, {"step": "SiBr* + Br* → SiBr2*", "times": "1/4", "values": "as above"}, {"step": "SiBr2* + Br* → SiBr3*", "times": "1/4", "rev-vdW-DF2": [0.42, 0.52, 6.4, 7.4, 8.1], "r²SCAN+rVV10": [0.46, 0.63, 5.3, 6.4, 7.3], "optB88-vdW": [0.36, 0.58, 5.8, 6.9, 7.6], "RPBE": [0.25, 0.7, 4.5, 5.8, 6.7], "bonds_at_the_saddle": "Br–Si 2.42 Å", "log10_prefactor": 11.9}, {"step": "SiBr3* + Br* → SiBr4*", "times": "1/4", "rev-vdW-DF2": [1.61, 1.98, -7.9, -4.2, -1.6], "r²SCAN+rVV10": [1.72, 2.33, -11.6, -7.3, -4.2], "optB88-vdW": [1.63, 2.0, -8.0, -4.3, -1.7], "RPBE": [1.53, 2.05, -8.6, -4.8, -2.2], "bonds_at_the_saddle": "Si–Br 2.29 Å", "log10_prefactor": 13.2}, {"step": "SiBr4* → SiBr4(g)", "times": "1/4", "rev-vdW-DF2": [0.54, 0.54, 11.5, 12.3, 12.8], "r²SCAN+rVV10": [0.56, 0.56, 11.3, 12.1, 12.7], "optB88-vdW": [0.65, 0.65, 10.3, 11.3, 12.0], "RPBE": [-0.26, 0.0, 13.0, 13.1, 13.1], "log10_prefactor": 17.0}]}, "by_thermodynamics": {"about": "Each reactant's most favourable overall reaction by itself or with the film, whatever its rate, among the calculated solids and this network's gases, by rev-vdW-DF2's free energy at 300 °C.", "MoBr4": {"reaction": "8/7 MoSi2(s) + MoBr4(g) → 3/7 Mo5Si3(s) + SiBr4(g)", "electronic energy, and free energy at 200, 300 and 400 °C with each gas at 1 bar, in eV": {"rev-vdW-DF2": [-1.67, -1.53, -1.5, -1.47], "r²SCAN+rVV10": [-1.45, -1.31, -1.28, -1.25], "optB88-vdW": [-1.63, -1.49, -1.46, -1.43], "RPBE": [-1.31, -1.17, -1.14, -1.11]}, "agreement": "The functionals agree on the sign at 300 °C, where they differ by up to 0.36 eV, or 27% of its mean size."}, "SiH4": {"reaction": "SiH4(g) → Si(s) + 2 H2(g)", "electronic energy, and free energy at 200, 300 and 400 °C with each gas at 1 bar, in eV": {"rev-vdW-DF2": [-0.24, -0.74, -0.84], "r²SCAN+rVV10": [-0.18, -0.69, -0.78, -0.88], "optB88-vdW": [-0.2, -0.7, -0.8, -0.9], "RPBE": [0.0, -0.51, -0.6, -0.7]}}}, "decomposition_in_the_gas": {"method": "Single points in Gaussian bases in our DFT code, on PBE0-D3(BJ) structures, for the single steps that a search with the learned potential OrbMol-v2 found likeliest. Saddles have transition-state theory's rates, and bonds that break without one a ceiling, from rejoining at every collision. The rates are for 10 Pa of the vapour in 100 Pa of N2, and are forward ones alone, so less is lost where the products rejoin. Surfaces, chains and routes of several steps aren't counted, and can be far faster. Against 5 measured rates of silanes' and aluminium alkyls' eliminations at high pressure, the rates were off by a mean factor of 18.1 in ωB97M-V, 19.8 in PBE0-D3(BJ) and 86.0 in r²SCAN-D4. As free-energy barriers, in ωB97M-V, 8 differences between them of over 0.2 eV (0.68 on average) were 29% off, and 100% had the right sign. So ωB97M-V missed our pass mark (tenfold, with differences under 50% off and 85% right in sign). No transition metal's rate was checked, nor the slowing at low pressure. These rates aren't in the simulation.", "MoBr4": {"fastest_at_400_°C": "MoBr4 → MoBr3 + Br", "log10 of a ceiling on the calculated channels' forward rate per second at 200, 300 and 400 °C": {"ωB97M-V": [-12.1, -7.7, -4.7], "PBE0-D3(BJ)": [-14.4, -9.6, -6.3], "r²SCAN-D4": [-16.7, -11.4, -7.8], "ωB97M(2)": [-14.8, -9.8, -6.5], "CCSD(T)": [-13.7, -9.0, -5.8]}}, "SiH4": {"fastest_at_400_°C": "SiH4 → SiH2 + H2", "doubts": ["This molecule is one of the check's. At 837 °C and high pressure, ωB97M-V's rate for single molecules is 7.4 times too slow."], "log10 of the calculated channels' forward rate per second at 200, 300 and 400 °C": {"ωB97M-V": [-13.9, -9.4, -6.3], "PBE0-D3(BJ)": [-14.8, -10.2, -6.9], "r²SCAN-D4": [-15.2, -10.5, -7.2], "ωB97M(2)": [-14.9, -10.2, -7.0], "CCSD(T)": [-14.4, -9.8, -6.7]}}}}, "simulated_growth": {"about": "Simulated every 25 °C. Growth is the metal's atoms a nm² in the last cycle, and counts from 0.15. It's unlimited, as in chemical vapour deposition, if it's over 30 or if a dose of the precursor by itself still deposits over a quarter as much after 200 to 1,900 s of it, on the shared steps, which lack any traps or routes that this cycle's add. That deposit may then still be changing, by tenfold or more. What one reactant deposits otherwise is named at about that share, and etching is a net loss of the metal. Such rates assume an endless supply of gas. Self-limited growth needn't be saturated, since the cycle may clear the residues that stop a reactant by itself. A window is where growth is self-limited, the metal's share of the deposit is within 9 at.% of the film's, the precursor doesn't go on depositing with its residues, and no foreign solid is named. One is named only if it's favoured at the end of every dose (in unlimited growth, of the precursor's), among the elements and the incomplete set of compounds, nearly all binary, that were calculated. The face also has to hold over one atom a nm² of each of its foreign elements, even if only in whole ligands, so a solid may be favoured within a window too. Of several, the one that gains most for each of its atoms is named, though another may be more stable. All four functionals put every checked deposition from a halide, a carbonyl or RuO4 too far uphill, by about half of its enthalpy's mean size, so a lack of growth, or etching, may be false even where they agree.", "doubt": "Any metal from the precursor by itself grows at this compound face's rates, though it would soon cover the face, so such growth may be false. MoBr3 leaves as fast as its vapour pressure in the model allows at 400 °C in r²SCAN+rVV10. That rate is an upper bound, and the pressure can be several powers of ten off, so any etching, onset or end of growth there is unsure. In rev-vdW-DF2 at 300 to 400 °C a dose converts or removes nearly all of the main solid in the one layer within reach, so with a deeper reach it might go on. Near or below the simulated amounts of Si*, DFT's layers rebuild the face or react, so their saturation is unsure, and a real face may go on reacting. Whether rev-vdW-DF2 has a window rests on which adsorbates are assumed to crowd each other.", "rev-vdW-DF2": {"outcomes": {"50 °C": "no growth of MoSi2", "75 to 100 °C": "no growth of MoSi2, with solid MoBr2 favoured", "125 to 225 °C": "no growth of MoSi2", "250 to 275 °C": "self-limited growth, off the film's composition", "300 to 625 °C": "self-limited growth; a dose converts or removes nearly all of the main solid within reach, so the amounts may depend on that assumed depth", "650 °C": "unlimited growth; a dose converts or removes nearly all of the main solid within reach, so the amounts may depend on that assumed depth"}, "°C": [100, 150, 200, 250, 300, 350, 400], "Mo in a cycle": [0, 0.0076, 0.021, 0.67, 4.7, 9.8, 13], "Si in a cycle": [0, -0.012, 0.0064, 0.45, 8.8, 20, 26], "Mo from the precursor alone": [0, 0, 0.009, 0, -0.025, 0, 0], "still_changing_in_the_last_cycle": "175 °C", "at_225_°C_where_the_cycles_give_no_growth": {"left_on_each_nm2": {"SiBr3*": 3.0, "MoBr3*": 2.5, "H*": 2.4, "MoBr2*": 0.48}, "most_limiting_step": "SiH4* → SiH3* + H*, in the dose and purge of SiH4. Its barrier on the bare face is 0.46 eV. Made ten times faster both ways, it raises the growth a few cycles later from 0.11 to 0.8, the most of 17 tried that pile up no residue. Over the last 20 of 200 more cycles the mean growth is 0.87 with that haste, and 0.11 without."}}, "r²SCAN+rVV10": {"outcomes": {"50 to 275 °C": "no growth of MoSi2", "300 °C": "self-limited growth, off the film's composition", "325 to 650 °C": "self-limited growth; a dose converts or removes nearly all of the main solid within reach, so the amounts may depend on that assumed depth"}, "°C": [100, 150, 200, 250, 300, 350, 400], "Mo in a cycle": [0, 0, 0, 0.037, 0.57, 4.1, 8.1], "Si in a cycle": [0, 0, 0, 0.011, 0.44, 8.2, 16], "Mo from the precursor alone": [0, 0, 0, 0, 0, 0, 0], "earlier_cycles_that_did_grow_where_the_last_doesn't,_if_ten_or_more": {"275 °C": 15}, "at_275_°C_where_the_cycles_give_no_growth": {"left_on_each_nm2": {"SiBr3*": 3.0, "H*": 2.4, "MoBr2*": 1.7, "MoBr3*": 1.5}, "most_limiting_step": "SiH4* → SiH3* + H*, in the dose and purge of SiH4. Its barrier on the bare face is 0.39 eV. Made ten times faster both ways, it raises the growth a few cycles later from 0.13 to 0.37, the most of 15 tried that pile up no residue. Over the last 20 of 200 more cycles the mean growth is 0.52 with that haste, and 0.13 without."}}, "optB88-vdW": {"outcomes": {"50 °C": "no growth of MoSi2", "75 to 200 °C": "no growth of MoSi2, with solid MoBr2 favoured", "225 °C": "no growth of MoSi2", "250 to 275 °C": "self-limited growth, off the film's composition", "300 °C": "self-limited growth, off the film's composition; a dose converts or removes nearly all of the main solid within reach, so the amounts may depend on that assumed depth", "325 to 650 °C": "self-limited growth; a dose converts or removes nearly all of the main solid within reach, so the amounts may depend on that assumed depth"}, "°C": [100, 150, 200, 250, 300, 350, 400], "Mo in a cycle": [0, 0, 0.01, 0.18, 1.8, 9.1, 13], "Si in a cycle": [0, 0, -0.0072, 0.066, 1.1, 18, 27], "Mo from the precursor alone": [0, 0.018, 0.0087, -0.043, 0, 0, 0], "still_changing_in_the_last_cycle": "150 and 200 °C", "at_225_°C_where_the_cycles_give_no_growth": {"left_on_each_nm2": {"SiBr3*": 3.0, "H*": 2.5, "MoBr3*": 2.4, "MoBr2*": 0.55}, "most_limiting_step": "Br* + H* → HBr*, in the dose and purge of MoBr4. Its barrier on the bare face is 1.87 eV. Made ten times faster both ways, it raises the growth a few cycles later from 0.031 to 0.094, the most of 16 tried that pile up no residue. Over the last 20 of 200 more cycles the mean growth is 0.094 with that haste, and 0.031 without."}}, "RPBE": {"outcomes": {"50 to 450 °C": "no growth of MoSi2", "475 to 525 °C": "self-limited growth, off the film's composition", "550 to 650 °C": "self-limited growth, off the film's composition; a dose converts or removes nearly all of the main solid within reach, so the amounts may depend on that assumed depth"}, "°C": [100, 150, 200, 250, 300, 350, 400], "Mo in a cycle": [0, 0, 0, 0, 0, 0, -0.014], "Si in a cycle": [-0.0054, 0, 0, 0, 0, 0, -0.028], "Mo from the precursor alone": [0.011, -0.011, 0, -0.013, -0.038, "etches all within reach", "etches all within reach"], "at_400_°C_where_the_cycles_give_no_growth": {"left_on_each_nm2": {"MoBr*": 4.7, "Br*": 0.3, "H*": 0.17}, "most_limiting_step": "SiH4* → SiH3* + H*, in the dose and purge of SiH4. Its barrier on the bare face is 0.60 eV. Made ten times faster both ways, it raises the growth a few cycles later from -0.014 to 1.1, the most of 16 tried that pile up no residue. Over the last 20 of 200 more cycles the mean growth is 1.1 with that haste, and -0.014 without."}}, "rev-vdW-DF2, if every adsorbate crowds every other": {"50 to 150 °C": "no growth of MoSi2, with solid MoBr2 favoured", "175 to 450 °C": "no growth of MoSi2", "475 °C": "self-limited growth; a dose converts or removes nearly all of the main solid within reach, so the amounts may depend on that assumed depth", "500 °C": "no growth of MoSi2", "525 to 600 °C": "self-limited growth; a dose converts or removes nearly all of the main solid within reach, so the amounts may depend on that assumed depth", "625 to 650 °C": "unlimited growth; a dose converts or removes nearly all of the main solid within reach, so the amounts may depend on that assumed depth"}, "rev-vdW-DF2, if a metal atom can join or leave the film with one halogen, as at a kink": {"50 to 125 °C": "no growth of MoSi2, with solid MoBr2 favoured", "150 °C": "no growth of MoSi2", "175 °C": "no growth of MoSi2, with solid MoBr2 favoured", "200 to 225 °C": "no growth of MoSi2", "250 to 275 °C": "self-limited growth, off the film's composition", "300 to 625 °C": "self-limited growth; a dose converts or removes nearly all of the main solid within reach, so the amounts may depend on that assumed depth", "650 °C": "unlimited growth; a dose converts or removes nearly all of the main solid within reach, so the amounts may depend on that assumed depth"}}, "one_simulated_cycle": {"about": "Cycle 14 of rev-vdW-DF2's simulation at 350 °C, on each nm². Only the largest amounts are given.", "doses": [{"dose": "MoBr4", "gases_given_off_less_taken_up": {"SiBr2(g)": 9.9, "MoBr4(g)": -9.8, "SiBr4(g)": 2.9, "HBr(g)": 0.35, "SiHBr3(g)": 0.024, "H2(g)": 0.0097}, "left_after_its_purge": {"MoBr3*": 1.8, "MoBr2*": 1.2, "SiBr3*": 0.68, "Br*": 0.099}, "change_in_solids": {"MoSi2(s)": -5.0, "Mo3Si(s)": 3.7, "Mo5Si3(s)": 0.15}}, {"dose": "SiH4", "gases_given_off_less_taken_up": {"H2(g)": 61, "SiH4(g)": -33, "HBr(g)": 7.2, "SiHBr3(g)": 0.06, "SiBr2(g)": 0.033, "SiBr4(g)": 0.023}, "left_after_its_purge": {"Si*": 7.6, "Br*": 2.4, "H*": 0.42}, "change_in_solids": {"MoSi2(s)": 15, "Mo3Si(s)": -3.7, "Mo5Si3(s)": -0.15}}]}, "simulated_window_up_to_400_°C": {"rev-vdW-DF2": "300 to 400 °C", "r²SCAN+rVV10": "325 to 400 °C", "optB88-vdW": "325 to 400 °C", "RPBE": "none", "agreement": "The functionals disagree on whether there is one.", "rev-vdW-DF2, if every adsorbate crowds every other": "none", "rev-vdW-DF2, if a metal atom can join or leave the film with one halogen, as at a kink": "300 to 400 °C", "caveat": "Within rev-vdW-DF2's window, a long dose of the precursor by itself favours solid MoBr2. It might go on decomposing on that solid, which the model can't show, so a real window may end far lower.", "solids_within_a_cycle": "At 350 °C rev-vdW-DF2 favours solid MoBr2 after MoBr4, by 0.09 eV an atom. The model keeps such atoms on top, for another dose to remove, so a real film may be less pure, or that solid.", "self-limited growth, without the window's other conditions": {"rev-vdW-DF2": "250 to 400 °C", "r²SCAN+rVV10": "300 to 400 °C", "optB88-vdW": "250 to 400 °C", "RPBE": "none"}}}